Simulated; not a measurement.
{"formula": "Li5TlO4", "space_group": "P4_2/nmc", "property": "point defect", "of": {"defect": "O vacancy", "site": ["O", "8g", 0.25, 0.6359, 0.0238]}, "method": {"name": "DD-RSH-CAM supercell at one k-point, with the atoms held where r²SCAN left them after a search in PBEsol, and corrected for its size", "program": "VASP 6.6.1, with our DFT code for the band gap and the permittivities, and pydefect 0.10.1 for the correction", "known_error": "Seven anion vacancies' levels were 0.2 eV from measured ones on average."}, "notes": ["VASP then ran DD-RSH-CAM on three of the defect's structures and on the perfect cell, with the atoms held. Those are the states that were stable in r²SCAN or might become so, and the hybrid hasn't tested any other charge. The valence-band top is the perfect cell's highest level, moved by r²SCAN's step from its k-point to the true top, and the gap of 4.9 eV is DD-RSH-CAM's by our DFT code. These values leave out spin–orbit coupling, which hardly changes the ground state's gap. DD-RSH-CAM's share of exact exchange falls from 100% at short range to 27% at long range, which is the inverse of the crystal's electronic permittivity, and is half way between at 0.4 Å.", "In our tests on nine oxides of Zn, Cd or main-group metals, DD-RSH-CAM's gap was always wider than the measured one, by 0.7 eV on average. So this gap may be too wide, and levels may lie nearer one edge or both than is given.", "The remaining notes are on the crystal's structure and ground state.", "The gap in r²SCAN is typically 20 to 30% too narrow, by our tests."], "caution": "Some of these results are doubtful; see the notes after them.", "values": {"host_band_gap_eV": 4.88, "stable_charges": [2, 1, 0], "further_charges_may_be_stable": true, "transition_levels": [{"charges": "+2/+1", "above_valence_band_eV": 2.48, "below_conduction_band_eV": 2.4}, {"charges": "+1/0", "above_valence_band_eV": 2.74, "below_conduction_band_eV": 2.14}]}, "structure": {"origin_choice": 2, "cell": {"a": 13.197, "c": 4.707}, "sites": [["Li", "2a", 0.75, 0.25, 0.75], ["Li", "2b", 0.75, 0.25, 0.25], ["Li", "4d", 0.25, 0.25, 0.1543], ["Li", "8f", -0.0113, 0.0113, 0.25], ["Li", "8f", 0.1204, 0.8796, 0.25], ["Li", "16h", 0.11, 0.1413, 0.6849], ["Tl", "8g", 0.25, 0.5231, 0.7113], ["O", "8g", 0.25, 0.1338, 0.9117], ["O", "8g", 0.25, 0.6359, 0.0238], ["O", "16h", 0.0101, 0.1143, 0.9699]], "relaxed_in": "r²SCAN", "starting_structure": "a measured one from the Crystallography Open Database"}, "ground_state": {"method": "r²SCAN", "program": "our DFT code", "energy_above_hull_meV_per_atom": 0, "magnetic_order": "none"}, "notes_on_the_results": {"notes": ["Charges from +2 to 0 were calculated, in a supercell of 160 atoms whose images lie 9.4 Å apart. There, at one mean-value k-point, away from Γ, VASP relaxed eight defect structures with PBEsol, and then, with r²SCAN, the best at each charge that the defect held. A relaxation stops, often at its first step in the second functional, once it is predicted to gain under 4 meV more in the first or 8 meV in the second, and that gain is counted. One that runs out of steps may have up to 50 meV left. The size correction (after Kumagai and Oba) uses a static permittivity of 9.1 to 12.4 by axis. Of three sites it is on the one that is lowest at a charge of +2, by 0.49 and 0.62 eV in PBEsol. Its other charges were started only there, and on another site its levels may differ.", "As the Fermi level rises through the gap, the defect's charge goes from +2 to +1, then 0. (+2/+1) lies 2.48 eV above the valence-band top and 2.40 eV below the conduction-band bottom. (+1/0) lies 2.74 eV above the valence-band top and 2.14 eV below the conduction-band bottom. No negative state was found to be stable in the gap.", "Counting from the valence-band top, the study from r²SCAN's energies, in HSE06's gap of 3.3 eV, has (+2/+1) at 1.26 eV; (+1/0) at 1.65 eV. That puts (+2/+1) 2.05 eV and (+1/0) 1.65 eV below HSE06's conduction-band bottom.", "At a charge of +2, its 4 nearest Li (at first 1.84 to 2.02 Å away) move by 0.2 to 0.4 Å outwards, and its nearest Tl (at first 2.09 Å away) moves about 0.55 Å outwards. At a charge of +1, with one unpaired electron and 85% of the atoms' spin on one Tl and three O, its 4 nearest Li (at first 1.84 to 2.02 Å away) move by 0.1 to 0.4 Å outwards, and its nearest Tl (at first 2.09 Å away) moves about 0.1 Å inwards. At a charge of 0, its 4 nearest Li (at first 1.84 to 2.02 Å away) move by up to 0.3 Å outwards, and its nearest Tl (at first 2.09 Å away) moves about 0.4 Å inwards.", "At a charge of +1, DD-RSH-CAM leaves a force of 0.9 eV/Å, net of any in the perfect cell, on an atom, so that state might gain up to some tenths of an eV by relaxing.", "No run was made at a negative charge, since the search stops where PBEsol shows no level of the defect's own for more electrons, so such a state isn't ruled out."]}, "run_times": {"this_property": ["Our DFT code, r²SCAN DFPT permittivity and Born charges with their ground state (80 atoms, 16 k-points, further k-points of its own for the field's response): 77 s on 16 vCPUs (Intel Xeon).", "Our DFT code, RPA@r²SCAN dielectric matrix at one q-point with its ground state (80 atoms, 2 k-points, 3,420 empty bands, 100 eV screening cutoff): 8.5 min on 16 vCPUs (Intel Xeon).", "Our DFT code, DD-RSH-CAM single point (80 atoms, 12 k-points): 3.8 min on 32 vCPUs (Intel Xeon).", "Our DFT code, DD-RSH-CAM's screened stand-in single point with band energies (80 atoms, 12 k-points, bands at 2 k-points): 6.3 min on 32 vCPUs (Intel Xeon).", "Our DFT code, HSE06 single point with band energies (80 atoms, 12 k-points, bands at 2 k-points): 6.7 min on 32 vCPUs (Intel Xeon).", "Our DFT code, r²SCAN single point with band energies (80 atoms, 32 k-points, bands at 4 k-points): 31 s on 16 vCPUs (Intel Xeon).", "Our DFT code, r²SCAN DFPT Γ-point phonons, permittivity and Born charges with their ground state (80 atoms, 16 k-points, further k-points of its own for the field's response): 6.9 min on 16 vCPUs (Intel Xeon).", "pydefect, finite-size charge corrections, 10 runs: 2 to 4 s each on 4 vCPUs (AMD EPYC), summing to 30 s.", "Its runs, timed or not, include those on the perfect crystal, and the semilocal search for the defect's structures."]}}